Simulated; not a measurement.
{"formula": "Cs3UBr6", "space_group": "P2_1/c", "property": "magnetic ground state among collinear orders", "method": {"name": "r²SCAN+U (U = 1 eV on uranium)", "program": "dft", "known_error": "On oxides and halides of Ce and uranium we have tested it on only two measured magnets, which are too few to give its error."}, "notes": ["The moments are spins alone, and a site's is that within a sphere whose radius is about 0.4 of its atom's shortest bond.", "The values with spin–orbit coupling rest on a further run, with no atom moved and the spins started along c. All the others leave it out. A small change in an actinide's spin doesn't show that the coupling matters little.", "The moments on uranium are the spins alone, without the orbital moment, which opposes the spin and is usually as large or larger. The real moments on uranium, and their order, may be quite different, or they may vanish.", "This is the lowest state found from seven collinear starts.", "In our tests on UO₂, CeO₂ and CeF₃, the gap in r²SCAN+U was about 1 to 3 eV too narrow (against the measured gaps in Chen and Kaltsoyannis, J. Phys. Chem. C 126, 11426, 2022; Lukens et al., Chemical Science, 2023; and Itoh et al., Journal of Luminescence, 2009).", "With spin–orbit coupling a gap in r²SCAN+U is usually too narrow, so it needn't be nearer the real one than the gap without."], "caution": "Some of these results are doubtful; see the notes after them.", "structure": {"cell": {"a": 8.411, "b": 9.114, "c": 14.393, "beta": 123.34}, "sites": [["Cs", "2a", 0, 0, 0], ["Cs", "4e", 0.2128, 0.0753, 0.7436], ["U", "2d", 0.5, 0, 0.5], ["Br", "4e", 0.1686, 0.1713, 0.452], ["Br", "4e", 0.2651, 0.7325, 0.4265], ["Br", "4e", 0.3991, 0.0561, 0.274]], "relaxed_in": "r²SCAN+U (U = 1 eV on uranium)", "starting_structure": "a calculated one from the Alexandria database"}, "values": {"magnetic_order": "ferromagnetic", "kind_of_order_is_decided_in_this_method": false, "net_moment_μB_per_formula_unit": 3.0, "magnetisation_T": 0.076, "site_moments_μB": {"U": 2.79}, "with_spin_orbit": {"sizes_of_spin_moments_μB": {"U": 2.68}, "net_spin_moment_μB_per_formula_unit": 2.9}, "without_it_on_the_same_k_points": {"sizes_of_spin_moments_μB": {"U": 2.79}, "net_spin_moment_μB_per_formula_unit": 3.0}}, "ground_state": {"method": "r²SCAN+U", "program": "dft", "energy_above_hull_meV_per_atom": 19}, "notes_on_the_results": {"notes": ["The crystal lies 19 meV per atom above another structure of this formula, one built by analogy with a form of Cs₃LaBr₆, in space group P2_1/c too but with its atoms arranged differently.", "The magnetic order is undecided, since the lowest states are too close to rank with confidence. One of them has opposed spins and no net moment, and the values are for another. The spins lie 8.4 Å or more apart and hardly couple, so they would be paramagnetic at all but the lowest temperatures.", "The electrons with a U may settle in several states, and this is the lowest that a search found in this cell."]}}